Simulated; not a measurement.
{"formula": "Mg2Rh5GaB2", "space_group": "P4/mbm", "property": "Raman spectrum", "method": {"name": "harmonic modes at Γ, from force constants by perturbation theory in r²SCAN", "program": "The DFT code, with our own scripts for the modes and their symmetries", "known_error": "In our tests on 8 metals, half of 23 measured Raman lines were met within 2.1%, but three were 13 to 15% off."}, "notes": ["Only a few kinds of bond are examined in naming a mode's motion, so it may also stretch others.", "The lines' areas aren't calculated.", "The k-points can move a metal's low modes far: in our tests a denser mesh raised one by half in one metal, and made a large imaginary one real in another."], "caution": "Some of these results are doubtful; see the notes after them.", "values": {"lines_allowed_by_symmetry": 16, "strongest_line_cm-1": null, "strongest_line_percent_of_area": null, "strongest_line_efficiency_1e-9_per_cm_per_sr": null, "total_efficiency_1e-9_per_cm_per_sr": null, "lines": [{"frequency_cm-1": 83, "symmetry": "B1g", "kinetic_energy_and_motion": "Rh 78%, Mg 21%"}, {"frequency_cm-1": 95, "symmetry": "Eg", "kinetic_energy_and_motion": "Rh 94%"}, {"frequency_cm-1": 116, "symmetry": "Eg", "kinetic_energy_and_motion": "Rh 99%"}, {"frequency_cm-1": 126, "symmetry": "A1g", "kinetic_energy_and_motion": "Rh 95%"}, {"frequency_cm-1": 149, "symmetry": "B2g", "kinetic_energy_and_motion": "Rh 98%"}, {"frequency_cm-1": 162, "symmetry": "B1g", "kinetic_energy_and_motion": "Rh 91%"}, {"frequency_cm-1": 208, "symmetry": "Eg", "kinetic_energy_and_motion": "Mg 95%"}, {"frequency_cm-1": 209, "symmetry": "B1g", "kinetic_energy_and_motion": "Mg 72%, Rh 27%"}, {"frequency_cm-1": 223, "symmetry": "B2g", "kinetic_energy_and_motion": "Rh 98%"}, {"frequency_cm-1": 247, "symmetry": "A1g", "kinetic_energy_and_motion": "Rh 98%"}, {"frequency_cm-1": 279, "symmetry": "A1g", "kinetic_energy_and_motion": "Mg 91%"}, {"frequency_cm-1": 300, "symmetry": "B2g", "kinetic_energy_and_motion": "Mg 98%"}, {"frequency_cm-1": 498, "symmetry": "B1g", "kinetic_energy_and_motion": "B 96%; stretches Rh–B"}, {"frequency_cm-1": 535, "symmetry": "Eg", "kinetic_energy_and_motion": "B 98%; stretches Rh–B"}, {"frequency_cm-1": 538, "symmetry": "B2g", "kinetic_energy_and_motion": "B 99%; stretches Rh–B"}, {"frequency_cm-1": 543, "symmetry": "A1g", "kinetic_energy_and_motion": "B 95%; stretches Rh–B"}], "optical_modes_by_where_symmetry_allows_them": {"Raman": "4A1g + 4B1g + 4B2g + 4Eg", "infrared": "4A2u + 11Eu", "neither Raman nor infrared": "2A1u + 4A2g + 4B1u + B2u"}}, "structure": {"cell": {"a": 9.333, "c": 2.91}, "sites": [["Mg", "4g", 0.1758, 0.6758, 0], ["Rh", "2c", 0, 0.5, 0.5], ["Rh", "8j", 0.0711, 0.2152, 0.5], ["Ga", "2a", 0, 0, 0], ["B", "4g", 0.3736, 0.8736, 0]], "relaxed_in": "r²SCAN", "starting_structure": "a calculated one from the Materials Cloud three-dimensional crystals database, as copied in the data set Massive Atomic Diversity"}, "ground_state": {"method": "r²SCAN", "program": "dft", "energy_above_hull_meV_per_atom": 0, "magnetic_order": "none"}, "notes_on_the_results": {"notes": ["In r²SCAN the crystal has no gap, so any laser would be in resonance.", "A separate calculation of its harmonic spectrum, by frozen waves, found no imaginary mode at its own wavevectors."]}, "run_times": {"this_property": ["r²SCAN DFPT Γ-point phonons with their ground state (20 atoms, 352 k-points): 63 min on 16 vCPUs (Intel Xeon)."]}}